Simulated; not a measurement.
{"formula": "Zr3Fe4Si4", "space_group": "Immm", "property": "orbital make-up of the electronic states", "method": {"name": "r²SCAN, with Löwdin's projections of the states", "program": "our DFT code", "known_error": "In our tests on 61 crystals, our DFT code and VASP agreed within 0.05 eV on a centre and 1 point on a share nine times in ten, but another choice of orbitals often changes a share by 10 to 60% of itself, and typically moves a centre by 0.1 eV, or by 0.3 for an early metal's d and 0.7 for a metal's p."}, "notes": ["Our DFT code projects the states on free atoms' orbitals, made orthogonal by Löwdin's method, and our own script averages over energy, so counts and shares are approximate.", "A shell's centre is the mean energy of the middle 80% of its filled states, over all its element's atoms, and its marks are the means around their 10% and 90% points. Its count includes its share of the bonds, so a formally empty shell has one too.", "Energies are from the Fermi level, and states are counted down to −12 eV, or −17 for Zr 4d and Si 3p. A shell may have gaps between its marks, so its centre is a mean and needn't be a level. Weight in a distant band can pull a mark far out, and the centre too.", "Densities of states are of both spins, and are converged to about 5%, except beside narrow peaks and in dips. Those at the Fermi level are averaged over about 0.1 eV, so beside a steep edge they take in its tail.", "The rest of the states lies in shells that aren't named, such as most elements' outer s, or in no orbital, as between the atoms. Most metals' empty p shells aren't projected on, so their neighbours' counts and shares take in part of that weight.", "The remaining notes are on the crystal's structure and ground state.", "r²SCAN puts the magnetic metals Cr, Fe and Co too low in energy beside many of their compounds, so one that has been made can seem unstable, most of all where that element is among its competing phases.", "r²SCAN can give a metal moments that are too large, or that the real one lacks, and can choose the wrong order."], "caution": "The crystal's structure or ground state is in some doubt; see the notes after the results.", "structure": {"cell": {"a": 3.907, "b": 6.494, "c": 12.787}, "sites": [["Zr", "2a", 0, 0, 0], ["Zr", "4j", 0.5, 0, 0.3739], ["Fe", "8l", 0, 0.3146, 0.3253], ["Si", "4h", 0, 0.1907, 0.5], ["Si", "4i", 0, 0, 0.2203]], "relaxed_in": "r²SCAN", "starting_structure": "a calculated one from the Alexandria database"}, "values": {"filled_shells": {"Zr 4d": {"electrons_per_atom": 3.2, "centre_eV": -2.58, "lower_mark_eV": -6.7, "upper_mark_eV": -0.6}, "Fe 3d": {"electrons_per_atom": 6.8, "centre_eV": -2.55, "lower_mark_eV": -4.5, "upper_mark_eV": -0.8}, "Si 3p": {"electrons_per_atom": 3.1, "centre_eV": -3.61, "lower_mark_eV": -6.0, "upper_mark_eV": -1.4}}, "states_at_the_fermi_level_per_eV_per_atom": 0.48, "mean_states_per_eV_per_atom_in_ranges_from_the_fermi_level": {"−1.5 to 0 eV": 0.74, "−0.3 to 0 eV": 0.5, "0 to 0.3 eV": 0.56, "0 to 1.5 eV": 0.65}, "shares_at_the_fermi_level_percent": {"Fe 3d": 56, "Zr 4d": 27, "Si 3p": 9, "the rest": 8}, "states_at_the_fermi_level_per_eV_per_atom_of_its_element": {"Zr 4d": 0.48, "Fe 3d": 0.75, "Si 3p": 0.12}}, "ground_state": {"method": "r²SCAN", "program": "our DFT code", "energy_above_hull_meV_per_atom": 19, "magnetic_order": "antiferromagnetic"}, "notes_on_the_results": {"notes": ["Within 1.5 eV of the Fermi level the density of states, per eV and atom and averaged over about 0.1 eV, is highest (1.05) at −1.40 eV. Within 1.5 eV of the Fermi level it is lowest (0.47) at −0.10 eV.", "The remaining notes are on the crystal's structure and ground state.", "In its magnetic order, a distortion shifts atoms by up to 0.02 Å, which is averaged out in the structure that is given."]}, "run_times": {"this_property": ["Our DFT code, r²SCAN single point with density of states (22 atoms, 6×6×6 k-mesh, 1,210-point k-mesh for the density of states, spin-polarised): 3.5 min on 16 vCPUs (AMD EPYC)."]}}